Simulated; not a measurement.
{"formula": "AgHgSe", "space_group": "C2/m", "property": "relaxed structure and formation energy", "method": {"name": "r²SCAN+rVV10", "program": "dft"}, "notes": ["A learned potential took the relaxation's first steps, and DFT finished it. No distortion of lower symmetry was looked for, except any that an order of spins or orbitals brings, so the crystal may be unstable against one.", "The values with spin–orbit coupling rest on a further run, with no atom moved. All the others leave it out.", "The hull is built from a list of measured and predicted phases of these elements, in the same method. Most of those were relaxed by a learned potential and then loosely by DFT, which in a few left the potential's cell as it was.", "In our tests the cohesive energies of 22 transition metals missed by 0.4 eV per atom on average, and a compound carries its elements' errors in proportion.", "Our list of phases has no other structure of this formula, so none was compared.", "r²SCAN+rVV10 puts Cu's and Ag's filled d levels too high, so such a compound's gap is typically 0.6 to 1.1 eV too narrow, and can close."], "values": {"formation_energy_eV_per_atom": -0.131, "energy_above_hull_meV_per_atom": 38, "cohesive_energy_eV_per_atom": 2.34, "band_gap_eV": 0.75, "gap_is_direct": false, "least_direct_gap_eV": 1.23, "density_g_per_cm3": 8.74, "volume_Å3_per_atom": 24.53, "magnetic_order": "none", "formation_energy_with_spin_orbit_eV_per_atom": -0.132, "band_gap_with_spin_orbit_eV": 0.74, "least_direct_gap_with_spin_orbit_eV": 1.21, "dimensions_of_bonding": 3, "is_polar": false, "nearest_neighbours_Å": {"Ag–Se": 2.52, "Hg–Se": 2.56}, "neighbours": {"Ag": "4 Se (2 at 2.52 and 2 at 3.37 Å, the nearest two 180° apart) and 4 Ag (2 at 2.98 and 2 at 3.07 Å)", "Hg": "4 Se (1 at 2.56, 2 at 3.39 and 1 at 3.43 Å) and 1 Hg at 2.61 Å [HgSe₄, with angles of 89, 91, 118 and 124°]", "Se": "4 Ag (2 at 2.52 and 2 at 3.37 Å) and 4 Hg (1 at 2.56, 2 at 3.39 and 1 at 3.43 Å) [distorted SeAg₂Hg trigonal pyramid]"}, "shortest_distances_of_other_pairs_Å": {"Ag–Hg": 3.85}, "lowest_mixture_of_other_formulas": [{"formula": "HgSe", "space_group": "P3_221", "share_of_atoms": 0.667, "formation_energy_eV_per_atom": -0.254, "structure_is_from": "the Materials Project"}, {"formula": "Ag", "share_of_atoms": 0.333}], "energy_above_that_mixture_meV_per_atom": 38}, "structure": {"cell": {"a": 6.148, "b": 5.967, "c": 8.257, "beta": 103.69}, "sites": [["Ag", "4e", 0.25, 0.25, 0], ["Hg", "4i", 0.1401, 0, 0.4035], ["Se", "4i", 0.4429, 0, 0.2373]], "relaxed_in": "r²SCAN+rVV10", "before_relaxation": {"source": "a calculated one from the Alexandria database", "space_group": "C2/m", "cell": {"a": 6.455, "b": 6.286, "c": 8.241, "beta": 103.53}, "sites": [["Ag", "4e", 0.25, 0.25, 0], ["Hg", "4i", 0.1363, 0, 0.4012], ["Se", "4i", 0.4281, 0, 0.2327]]}}, "notes_on_the_results": {"notes": ["Through its 4 Se, Ag shares edges with 6 Ag and 2 Hg, and corners with 12 Hg. Through its 4 Se, Hg shares edges with 2 Ag and 3 Hg, and corners with 12 Ag and 6 Hg (Hg–Se–Hg 91 to 124°).", "The formation energy is relative to fcc Ag, solid Hg and trigonal Se.", "The HgSe in the mixture lies 24 meV per atom below its usual form, which is in space group F-43m (COD 9000047).", "No moments survive from a start with parallel spins.", "The band gap is indirect, from a point near k = (0, 0.28, 0.5) to the zone-boundary point k = (1, 0, −0.5). The least direct gap lies at a point near k = (0.03, 0, 0.19). Here k is in the reciprocal axes of the conventional cell."], "on_the_method": {"known_error": "On compounds with a large volume per atom in our tests, it missed measured formation enthalpies by 0.06 eV per atom and volumes by 1.7% on average. Its competing phases and elements may have used any of our builds. Put on one zero, their energies agreed within 0.13 meV per atom in nine of ten, but about one magnetic run in fifty ended in another state."}}, "run_times": {"relaxation_and_ground_state": ["The learned potential PET-MAD, first guess at the structure, which DFT may not use (6 atoms): 17 s on 4 vCPUs (AMD EPYC).", "r²SCAN+rVV10 single point, 3 runs (6 atoms): from 10 s (60 k-points, spin-polarised) to 13 s (288 k-points) on 4 vCPUs, summing to 35 s.", "r²SCAN+rVV10 relaxation (6 atoms, 60 k-points, 8 steps): 25 s on 4 vCPUs (Intel Xeon).", "r²SCAN+rVV10 single point with band energies (6 atoms, 144 k-points, bands at 266 k-points): 14 s on 16 vCPUs (Intel Xeon).", "r²SCAN+rVV10 single point with band energies, 2 runs (6 atoms, 144 k-points): 11 s (bands at 15 k-points) and 14 s (bands at 45 k-points) on 4 vCPUs (AMD EPYC).", "r²SCAN+rVV10+SOC single point with band energies (6 atoms, 72 k-points, bands at 12 k-points): 9 s on 16 vCPUs (AMD EPYC).", "Together these used 13 vCPU-minutes."]}}